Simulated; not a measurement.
{"subject": "Diffusion of one Fe adatom on Si(111), with one F on each top Si atom", "series": ["Adatoms on Si(111), with one F on each top Si atom, in which the adatom changes"], "substrate": "The cell has F₉H₉Si₅₄ and one adatom, in 11.53 × 11.53 Å at 120°, and is 25.6 Å high. The slab was cut from the bulk crystal, with 3 bilayers and an H-capped back. The lowest bilayer and its H are held. Its lattice constants are r²SCAN+rVV10's. The full, ordered layer is an idealised ending. The clean slab was relaxed in each semilocal method, also from one random shake, which found nothing lower by over 0.02 eV.", "method": {"r²SCAN+rVV10": "Plane-wave PAW in the DFT code, with a cutoff of 570 eV (the middle of a smooth one), 2 × 2 k-points centred on Γ, Gaussian smearing of 0.01 eV extrapolated to zero, and a dipole correction. Spin is collinear, with a free moment. Each site and saddle is converged to 0.03 eV/Å on DFT's own forces, and each saddle's DFT curvature along its path is negative or nearly zero, unless a doubt says otherwise. Forces had an SCF tolerance of 1e-6 eV an atom, which is looser than the default. Each energy had the default, and the program's search for lower electronic states.", "rev-vdW-DF2": "Converged in the same way in the same cell, with a cutoff of 510 eV. Its points began at r²SCAN+rVV10's, and it had no search of its own for other sites or paths.", "PBEsol": "Converged in the same way in the same cell, with a cutoff of 510 eV. Its points began at r²SCAN+rVV10's, and it had no search of its own for other sites or paths.", "HSE06+D3(BJ)": "Single points on r²SCAN+rVV10's structures, at 510 eV, with the search for lower electronic states. D3 has its published weights, under which its coefficients can jump along a path, so the barriers are HSE06's without it. Only each route's highest saddle was repeated.", "search": "The learned potential PET-OMat-S v1.0.0, corrected to this case's 69 r²SCAN+rVV10 points, proposed the structures. From 8 unlike places it found 3 sites and traced 5 paths between sites. Exchange with the surface's atoms isn't covered. Every energy here is DFT's, but which sites a saddle joins, and the stability of each point in other directions, rest on that corrected potential. Two uncorrected potentials also relaxed starts on and between the surface's caps. DFT tried 2 proposals of theirs, which gave no site under the lowest until then. One more round let routes stop at minima beneath the surface that lie above the lowest site, and gave no clearly lower route on the corrected potential.", "left_out": "The energies have no zero-point or thermal part, and no spin–orbit coupling. The cell is neutral, and the surface has no defects but those named."}, "known_errors": ["Against 87 measured barriers on flat faces, mostly of metals, r²SCAN+rVV10's median error is 26% (0.08 eV), more often too high than too low, which misses our mark of 20%. Between cases that share an adatom or a substrate and differ by over 0.1 eV, it has the right order in 169 of 186 pairs, with a mean error of 47% of the mean difference. The measurements have errors too, and those of different laboratories sometimes differ severalfold. Only 9 of them aren't on metals (Ge(001), Si(001), TiO2(110), graphene), and there the median error is 31% (0.09 eV), or 26% in PBEsol.", "Against 26 measured adsorption energies of metal atoms, nearly all on metals, r²SCAN+rVV10's median error is 26% (0.53 eV; always guessing the measured median gives 15%), and it binds too strongly in 21. That misses our mark of 10%.", "A harder search from other starts, begun on another potential, was made for 19 random cases of this sort (4 slower ones, on the less symmetric faces above all, had not ended, and may do worse). It changed 1 of 18 barriers by over 0.03 eV (+0.12 eV), and 3 more had a value in only one of the searches. Rearranged structures are only met by chance, and it met one over 0.1 eV below the usual search's lowest in 4 of those cases. In one its lowest site was 0.1 eV (3%) lower.", "Thicker or wider slabs of this sort weren't tried with an adatom."], "meanings": "An adsorption energy is from the clean slab and the free atom, and is negative where the atom binds. A barrier for hopping is the highest saddle on the lowest route that was found from the adatom's lowest site to a copy of it, less that site's energy. A structure counts as rearranged, and not as a site, if an atom of the slab has left its place, or if the adatom lies over 2 Å below where it would touch the slab from above (by covalent radii). The capping F isn't counted in that height, so a site may lie between the caps or under them. At a site no such F has come off the slab.", "doubts": ["Some of these results are doubtful; see the notes after them."], "energies_eV": {"adsorption energy": {"r²SCAN+rVV10": -2.844, "rev-vdW-DF2": -3.036, "PBEsol": -3.991, "HSE06+D3(BJ)": -1.59}, "adsorption energy in the rearranged structure": {"r²SCAN+rVV10": -3.123}}, "not_found": ["The barrier for hopping in the easiest direction isn't given in r²SCAN+rVV10, rev-vdW-DF2, PBEsol and HSE06, as r²SCAN+rVV10's lowest route climbs out of the top bilayer, in which the atom lies. That route's top lies 1.46, 1.53, 1.93 and 0.88 eV above the site."], "agreement_between_methods": ["The adsorption energy spans 2.401 eV among these 4 methods, or 84% of their mean size.", "They agree on the sign of each energy that more than one of them gives."], "sites_and_saddles_in_r²SCAN+rVV10": {"lowest site": {"nearest_neighbours_A": "1 Si at 2.27, 1 Si at 2.28, 2 Si at 2.34, 2 Si at 2.36", "height_over_the_clean_slab's_outermost_atom_A": -1.92, "most_displaced_atom_of_the_slab": "F, by 0.29 Å", "adatom's_Hirshfeld_moment_muB": 1.78, "cell's_moment_muB": 2.0, "highest_filled_and_lowest_empty_level_at_the_sampled_k_points_from_the_vacuum_eV": {"r²SCAN+rVV10": [-6.01, -5.51], "HSE06+D3(BJ)": [-6.27, -5.43]}, "atoms_around_the_adatom_A": "Fe 0.00 0.00 0.00; Si 0.00 2.24 -0.41; Si 0.00 -2.24 0.41; Si -2.02 -1.10 -0.42; Si 2.02 -1.11 -0.42; Si -2.04 1.12 0.39; Si 2.04 1.11 0.39; F -0.01 -2.49 1.99; F 2.20 1.20 1.98; F -2.20 1.21 1.98; Si 0.00 0.02 -3.56; Si 1.94 -1.10 -2.78; Si -1.93 -1.10 -2.78; Si 0.00 2.25 -2.78"}, "saddle of the hop, whose barrier isn't given": {"nearest_neighbours_A": "1 F at 2.15, 1 Si at 2.25, 1 Si at 2.26", "height_over_the_clean_slab's_outermost_atom_A": -0.35, "most_displaced_atom_of_the_slab": "F, by 1.50 Å, with its neighbours 1 Si at 1.63 Å", "adatom's_Hirshfeld_moment_muB": 2.5, "cell's_moment_muB": 2.0, "highest_filled_and_lowest_empty_level_at_the_sampled_k_points_from_the_vacuum_eV": {"r²SCAN+rVV10": [-5.5, -4.98], "HSE06+D3(BJ)": [-5.71, -4.84]}, "adatom's_rough_share_of_the_motion_along_the_path": 0.53, "atoms_around_the_adatom_A": "Fe 0.00 0.00 0.00; F 2.08 -0.48 0.30; Si 0.41 0.49 -2.16; Si -1.93 -0.90 -0.75; F 0.39 2.35 0.27; Si 2.25 -0.64 -1.36; Si 0.36 2.65 -1.36; F -2.93 -1.45 0.41; Si -1.62 -2.88 -1.99; F 0.30 -3.98 0.37; Si -3.49 0.40 -1.97; Si 2.23 -2.90 -1.99; Si 0.30 -4.00 -1.24"}, "rearranged structure": {"energy_over_the_lowest_site_eV": -0.279, "place": "beneath the surface", "nearest_neighbours_A": "1 Si at 2.32, 3 Si at 2.41, 3 Si at 2.70, 3 Si at 2.72", "height_over_the_clean_slab's_outermost_atom_A": -3.2, "most_displaced_atom_of_the_slab": "F, by 0.08 Å", "adatom's_Bader_charge_e": 0.2, "adatom's_Hirshfeld_moment_muB": 1.89, "cell's_moment_muB": 2.0, "highest_filled_and_lowest_empty_level_at_the_sampled_k_points_from_the_vacuum_eV": {"r²SCAN+rVV10": [-6.21, -5.58]}, "atoms_around_the_adatom_A": "Fe 0.00 0.00 0.00; Si 0.00 0.00 -2.32; Si 0.00 2.26 0.83; Si 1.96 -1.13 0.83; Si -1.96 -1.13 0.83; Si 0.00 2.23 -1.52; Si 1.93 -1.12 -1.52; Si -1.93 -1.12 -1.52; Si 1.92 1.11 1.57; Si -1.92 1.11 1.57; Si 0.00 -2.22 1.57; F 1.85 1.07 3.17; F -1.86 1.07 3.17; F 0.00 -2.14 3.18"}}, "clean_surface": {"band_edges_on_a_Γ_centred_3x3_mesh_from_the_vacuum_eV": {"r²SCAN+rVV10": [-6.69, -5.53], "HSE06+D3(BJ)": [-7.07, -5.48]}, "the_same_at_the_k_points_of_the_adatom's_runs,_which_can_miss_the_edges": {"r²SCAN+rVV10": [-6.69, -5.53], "HSE06+D3(BJ)": [-7.07, -5.47]}}, "free_atom": {"moment_muB": {"r²SCAN+rVV10": 4.0, "rev-vdW-DF2": 4.0, "PBEsol": 4.0, "HSE06+D3(BJ)": 4.0}}, "notes_on_the_results": {"doubts": ["The search met a structure in which the atom has gone beneath the surface, or displaced or reacted with its atoms, and which is 0.28 eV lower in r²SCAN+rVV10. So any barriers are those of a metastable adatom, and the barrier to that structure, which wasn't calculated, may be lower.", "In r²SCAN+rVV10 a path between sites that is lower than the hop leads down into a rearranged structure, on the corrected potential. It wasn't counted as a hop, so the atom may well sink or react before it hops, and no rates are given.", "At the lowest site the atom lies within the top layers, with six or more of their atoms around it, so it is no ordinary adatom.", "In HSE06+D3(BJ) the spin differs between a site and its saddle. The barrier assumes that it changes freely, and a crossing of the two states elsewhere on the path could lie higher."]}, "run_times": ["r²SCAN+rVV10 relaxation of a clean slab (72 atoms): 74 s on 16 vCPUs (AMD EPYC).", "search for sites and paths on the learned potential PET-OMat-S v1.0.0 (73 atoms): 312 s on 8 vCPUs (AMD EPYC).", "r²SCAN+rVV10 single points that steer the search in the DFT code, 19 runs (73 atoms): 13 to 43 s each on one H100.", "search for sites and paths on the learned potential PET-OMat-S v1.0.0, corrected to the DFT points so far, 8 runs (73 atoms): 178 to 760 s each on 8 vCPUs (AMD EPYC, Intel Xeon).", "r²SCAN+rVV10 points that settle a minimum, and its search for lower states, in the DFT code, 2 runs (73 atoms): 30 to 54 s each on one H100.", "r²SCAN+rVV10 points that settle a saddle, and its search for lower states, in the DFT code, 3 runs (73 atoms): 59 to 237 s each on one H100.", "search for sites between the caps, on the learned potential PET-OMat-S v1.0.0 (73 atoms): 45 s on 16 vCPUs (AMD EPYC).", "search for sites between the caps, on the learned potential PET-MAD-S v1.6.0 (73 atoms): 51 s on 16 vCPUs (Intel Xeon).", "r²SCAN+rVV10 single point of a clean slab, with the search for lower states, in the DFT code (72 atoms): 52 s on 16 vCPUs (AMD EPYC).", "r²SCAN+rVV10 states of a free atom in the DFT code (1 atoms): 213 s on 8 vCPUs (AMD EPYC).", "r²SCAN+rVV10 single point of a clean slab, for its band edges, in the DFT code (72 atoms): 9 s on one H200.", "r²SCAN+rVV10 single points for the adatom's vibrations in the DFT code, 2 runs (73 atoms): 24 to 31 s each on one H100.", "rev-vdW-DF2 relaxation of a clean slab, 2 runs (72 atoms): 16 to 64 s each on 16 vCPUs (AMD EPYC).", "rev-vdW-DF2 single point of a clean slab, with the search for lower states, in the DFT code (72 atoms): 41 s on 16 vCPUs (AMD EPYC).", "rev-vdW-DF2 states of a free atom in the DFT code (1 atoms): 270 s on 8 vCPUs (AMD EPYC).", "rev-vdW-DF2 points that settle a minimum, and its search for lower states, in the DFT code (73 atoms): 34 s on one H100.", "rev-vdW-DF2 points that settle a saddle, and its search for lower states, in the DFT code, 2 runs (73 atoms): 56 to 69 s each on one H100.", "PBEsol relaxation of a clean slab, 2 runs (72 atoms): 12 to 57 s each on 16 vCPUs (AMD EPYC).", "PBEsol single point of a clean slab, with the search for lower states, in the DFT code (72 atoms): 44 s on 16 vCPUs (AMD EPYC).", "PBEsol states of a free atom in the DFT code (1 atoms): 42 s on 8 vCPUs (AMD EPYC).", "PBEsol points that settle a minimum, and its search for lower states, in the DFT code (73 atoms): 42 s on one H100.", "PBEsol points that settle a saddle, and its search for lower states, in the DFT code, 2 runs (73 atoms): 36 to 74 s each on one H100.", "HSE06+D3(BJ) single point of a clean slab, with the search for lower states, in the DFT code (72 atoms): 25 s on one H200.", "HSE06+D3(BJ) states of a free atom in the DFT code (1 atoms): 283 s on 8 vCPUs (Intel Xeon).", "HSE06+D3(BJ) single point of a clean slab, for its band edges, in the DFT code (72 atoms): 13 s on one H200.", "HSE06+D3(BJ) single points, with the search for lower states, in the DFT code (73 atoms): 90 s on one H100."]}